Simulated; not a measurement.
{"formula": "SrPtRuO6", "space_group": "P312", "property": "magnetocrystalline anisotropy and orbital moments", "method": {"name": "r²SCAN with spin–orbit coupling, by second variation with a local stand-in for r²SCAN's exchange–correlation kernel in the spins' response", "program": "dft", "known_error": "On 20 ferromagnetic metals in our tests, given their measured structures and orders, it had the measured easy direction for 15 and the anisotropy constant within a factor of two for 10, but another order can reverse its sign."}, "notes": ["These values belong to the calculated collinear order, which may well not be the real one, and another order would have others.", "The finest k-mesh has 2,744 points, with 79 empty bands and a smearing of 0.1 eV.", "The remaining notes are on the crystal's structure and ground state.", "Without a U, r²SCAN can turn an insulating oxide or halide with moments into a metal.", "The magnetic orders were compared without spin–orbit coupling, which is strong on Ru, and can change which is lowest.", "r²SCAN can give a metal moments that are too large, or that the real one lacks, and can choose the wrong order."], "caution": "The crystal's structure or ground state is in some doubt; see the notes after the results.", "structure": {"cell": {"a": 5.238, "c": 5.268}, "sites": [["Sr", "1a", 0, 0, 0], ["Pt", "1d", "1/3", "2/3", 0.5], ["Ru", "1f", "2/3", "1/3", 0.5], ["O", "6l", 0.381, 0.0072, 0.2985]], "relaxed_in": "r²SCAN", "starting_structure": "a calculated one from the Alexandria database"}, "values": {"anisotropy_constant_MJ_per_m3": null}, "ground_state": {"method": "r²SCAN", "program": "dft", "energy_above_hull_meV_per_atom": 34, "magnetic_order": "ferromagnetic"}, "notes_on_the_results": {"notes": ["None of the figures below is given as a value, since it is an oxide or a halide that comes out as a metal, which is often false and then spoils the anisotropy.", "Spin–orbit coupling is added to the collinear state by second variation. In r²SCAN the spin moments within atomic spheres are Pt −0.07, Ru 1.18, O 0.07 μB. The net spin moment gives μ₀M = 0.19 T.", "The easy axis comes out as c. Spins at right angles to it, along [1 −1 0], cost 1.56 meV per magnetic atom more, so K = 2.00 MJ/m³, to within about 1.04 from the k-points and their smearing.", "Orbital moments within atomic spheres, in second variation, with the spins along c and then along [1 −1 0], and positive where parallel to the atom's spin: Pt 0.066 and 0.044; Ru 0.016 and −0.040 μB.", "The remaining notes are on the crystal's structure and ground state.", "The Ru ions lie on a symmetry axis and, by a rough count from the net moment, may have their d level partly filled. Uniform strains that split it led to no clearly lower state, but no run started from a Jahn–Teller distortion that alternates from ion to ion. So r²SCAN could have missed a gap that needs such a distortion, or an order of the orbitals or charges."]}, "run_times": {"this_property": ["r²SCAN single point with force-theorem magnetic anisotropy (9 atoms, 7×7×7 k-mesh, spin-polarised): 90 s on 4 vCPUs (AMD EPYC).", "r²SCAN single point with force-theorem magnetic anisotropy (9 atoms, 7×7×7 k-mesh, 14×14×14 k-mesh for the non-self-consistent bands, spin-polarised): 2.2 min on 16 vCPUs (AMD EPYC).", "pymatgen, Ewald sums of magnetic dipoles: 1 s on 4 vCPUs (AMD EPYC).", "Together these used 41 vCPU-minutes."]}}